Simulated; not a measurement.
{"formula": "Rb2LiAl3H12", "space_group": "R-3m", "property": "spin–orbit splittings at the band edges", "method": {"name": "r²SCAN with spin–orbit coupling", "program": "dft", "known_error": "In our tests on 11 semiconductors with no atom heavier than tellurium, r²SCAN's split-off energies were typically 5% under the measured ones (in Carrier and Wei, arXiv:cond-mat/0403409), while its gaps are usually too narrow, and its spin splittings have had only one test against measurement (Sakano et al., arXiv:1205.3005)."}, "notes": ["The bands, and so the gap, were made self-consistent with spin–orbit coupling, with no atom moved.", "The crystal has an inversion, which with time reversal keeps every level twofold, so no band's spins are split.", "The remaining notes are on the crystal's structure and ground state.", "The gap in r²SCAN is typically 20 to 30% too narrow, by our tests."], "values": {"r²SCAN_gap_without_the_coupling_eV": 3.75, "r²SCAN_gap_with_the_coupling_eV": 3.75, "valence_top_at": "Γ", "conduction_bottom_at": "Γ", "valence_spin_splitting_meV": 0, "valence_spin_splitting_coefficient_α_eV_Å": 0, "conduction_spin_splitting_meV": 0, "conduction_spin_splitting_coefficient_α_eV_Å": 0}, "structure": {"cell": {"a": 6.598, "c": 16.491}, "sites": [["Rb", "6c", 0, 0, 0.3795], ["Li", "3a", 0, 0, 0], ["Al", "9d", 0.5, 0, 0.5], ["H", "18h", 0.1303, 0.8697, 0.1801], ["H", "18h", 0.1445, 0.8555, 0.934]], "relaxed_in": "r²SCAN", "starting_structure": "a guess, made by putting other elements into another crystal's structure, and relaxing or resizing it with learned potentials"}, "ground_state": {"method": "r²SCAN", "program": "dft", "energy_above_hull_meV_per_atom": 1, "magnetic_order": "none"}, "notes_on_the_results": {"notes": ["Without the coupling, neither edge is a threefold level that lies clear of the other bands, so no split-off energy is given."]}, "run_times": {"this_property": ["r²SCAN+SOC single point with band energies (18 atoms, 4×4×4 k-mesh, with a search for the band edges over many further k-points): 12 s on 16 vCPUs (Intel Xeon)."]}}